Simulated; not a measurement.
{"formula": "VSe2", "space_group": "Cmce", "property": "orbital make-up of the electronic states", "method": {"name": "r²SCAN+rVV10, with Löwdin's projections of the states", "program": "our DFT code", "known_error": "In our tests on 61 crystals, our DFT code and VASP agreed within 0.05 eV on a centre and 1 point on a share nine times in ten, but another choice of orbitals often changes a share by 10 to 60% of itself, and typically moves a centre by 0.1 eV, or by 0.3 for an early metal's d and 0.7 for a metal's p."}, "notes": ["Our DFT code projects the states on free atoms' orbitals, made orthogonal by Löwdin's method, and our own script averages over energy, so counts and shares are approximate.", "A shell's centre is the mean energy of the middle 80% of its filled states, over all its element's atoms, and its marks are the means around their 10% and 90% points. Its count includes its share of the bonds, so a formally empty shell has one too.", "Energies are from the valence-band top, and states are counted down to −17 eV. A shell may have gaps between its marks, so its centre is a mean and needn't be a level. Weight in a distant band can pull a mark far out, and the centre too.", "The shares of the highest filled and the lowest empty state are means over any states that are degenerate with them. Those within 0.3 eV can differ, since a flatter band nearby can outweigh that state.", "The rest of the states lies in shells that aren't named, such as most elements' outer s, or in no orbital, as between the atoms. Most metals' empty p shells aren't projected on, so their neighbours' counts and shares take in part of that weight.", "These states are calculated without spin–orbit coupling, which would split Se 4p.", "The remaining notes are on the crystal's structure and ground state.", "Without a U, the gap in r²SCAN+rVV10 of a compound with moments on an open d shell can be several times too narrow.", "r²SCAN+rVV10 can choose the wrong magnetic order, or give one to a crystal that really has none."], "caution": "The crystal's structure or ground state is in some doubt; see the notes after the results.", "values": {"filled_shells": {"V 3d": {"electrons_per_atom": 3.8, "centre_eV": -2.15, "lower_mark_eV": -5.6, "upper_mark_eV": -0.6}, "Se 4p": {"electrons_per_atom": 4.4, "centre_eV": -3.0, "lower_mark_eV": -5.1, "upper_mark_eV": -1.1}}, "shares_within_0.3_eV_of_the_valence_band_top_percent": {"Se 4p": 60, "V 3d": 36, "the rest": 4}, "shares_within_0.3_eV_of_the_conduction_band_bottom_percent": {"V 3d": 83, "Se 4p": 10, "the rest": 6}, "shares_of_the_highest_filled_state_percent": {"V 3d": 64, "Se 4p": 31, "the rest": 5}, "shares_of_the_lowest_empty_state_percent": {"V 3d": 88, "Se 4p": 7, "the rest": 5}}, "structure": {"cell": {"a": 3.341, "b": 5.77, "c": 25.736}, "sites": [["V", "8f", 0, -0.0004, 0.124], ["Se", "8f", 0, 0.1668, 0.5626], ["Se", "8f", 0, 0.1668, 0.6855]], "relaxed_in": "r²SCAN+rVV10", "starting_structure": "a calculated one from the Alexandria database"}, "ground_state": {"method": "r²SCAN+rVV10", "program": "our DFT code", "energy_above_hull_meV_per_atom": 8, "magnetic_order": "antiferromagnetic", "kind_of_order_is_decided_in_this_method": false}, "notes_on_the_results": {"notes": ["The remaining notes are on the crystal's structure and ground state.", "The magnetic order is undecided, since the lowest states are too close to rank with confidence.", "The gap depends on the order: in r²SCAN+rVV10 and on the same k-points, another state, with a net moment of 0.5 μB per formula unit, has a gap that is 0.09 eV narrower."]}, "run_times": {"this_property": ["Our DFT code, r²SCAN+rVV10 single point with density of states (12 atoms, 300 k-points, 1,083-point k-mesh for the density of states, spin-polarised): 2.4 min on 16 vCPUs (AMD EPYC)."]}}